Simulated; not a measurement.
{"material": "amorphous Tm₀.₈Y₀.₂O₁.₅ on monolayer WS₂", "family": "amorphous insulators on monolayer channels", "design": {"channel": "WS2", "host": "Tm", "guest": "Y", "share": 0.2, "nitrogen": 0}, "what": "one periodic stack of amorphous Tm₀.₈Y₀.₂O₁.₅ and monolayer WS₂, with two interfaces", "formula": "Tm35W12Y9H8O70S24", "method": "A stack is periodic, with one perfect trigonal prismatic sheet of 12 formula units between the two faces of a film of the insulator. The film was melted and quenched alone by the learned potential PET-MAD, with every mass set to 25 u, and four hydrogens on each face, which extra anions balance (two H₂O in an oxide). Restraints kept it within 21 Å, the anions apart, and each hydrogen on an anion near its face. That potential, with D3's dispersion, laid the sheet on the film and set the stack's height. Then r²SCAN+rVV10 relaxed its atoms for up to about eight steps at Γ, and r²SCAN at one other k-point lined up the sheet and the film's middle by the potentials at their atoms. The insulator's edges are medians over 6 cells of the glass alone, which PET-MAD quenched and r²SCAN relaxed. They are from PBE0 with 1/ε∞ of exact exchange, in one snapshot of PET-MAD's zero-point and 300 K vibrations. The sheet is cut from the 2H crystal, as r²SCAN+rVV10 relaxes that. Its edges are the free sheet's in HSE06, each moved as spin–orbit coupling moves r²SCAN's. The code is our DFT code, but for the crystal, the spin–orbit shifts and the glass's ε∞, which are VASP's.", "check_against_measurements": {"summary": "This method failed its check, against 20 barriers for holes by photoemission on MoS₂ and WS₂ of one or more layers. A change of insulator was 1.31 eV off (root mean square), where 0.5 was allowed and predicting no change gives 1.28. The values were 1.0 eV off, and the worst, one each of TiO₂ and ZnO, 2.5 eV. Three changes of channel on silica were 0.95 eV off, against 0.57. Six conduction edges by internal photoemission were from 0.4 eV too low to 1.4 eV too high. These figures are from before hydrogen was tethered to the anions in the melt. The channel's gap, which the barrier for electrons subtracts, is unchecked, as are the density, the permittivity and the bonds.", "properties": {}}, "known_limit": "Where our DFT code holds a lanthanide's 4f shell in the core, it uses pslibrary's PAW files with an added f projector. That projector was set by agreement with VASP, so a repeat in VASP isn't wholly independent.", "caveats": ["The barriers rest on the dipoles of the film's faces, which the potential and the assumed amount of hydrogen set, and the standard errors leave that out. The potential feels no long-range field, and nothing keeps a film unpolarised. So a stack's barriers are for the film's middle, between faces whose own can differ by 2 eV. An insulator that is grown on a sheet may meet it quite differently, and its screening of the sheet's gap isn't included.", "A stack has a gap if r²SCAN gives it over 0.3 eV at its one k-point. The others are averaged in, and the mean is unsound if they are the majority.", "The learned potential treated Tm as Lu. DFT has Tm with its 4f shell in the core, so the edges leave out any 4f levels.", "By our own rule, a cell is partly crystallised if its cations' strongest Bragg peak is over half a perfect crystal's. Glassy ones have 0.15 to 0.4 of it, and some lie between.", "The hybrid's gaps of these glasses can miss those of real films by about 2 eV either way. Silica's is 9.9 eV against a measured 8.9 (Afanas'ev and Stesmans, 2000).", "The quick quench leaves defects in some films, such as molecules of water, or silicon with under four anions."], "this_stack": {"electron_barrier_ev": 3.212, "hole_barrier_ev": 0.397, "r2scan_gap_at_one_k_point_ev": 1.433}, "mean_of_all_stacks": {"electron_barrier_ev": 3.063, "hole_barrier_ev": 0.546, "percent_with_a_gap": 100.0}, "partly_crystallised": false, "strongest_bragg_peak_of_the_cations": 0.465, "closest_pair_across_without_hydrogen": {"atoms": "S–O", "angstrom": 2.71}, "hydrogens_on_no_anion": 0, "oxygens_with_two_or_more_hydrogens": 0, "quench_ps": 14.1, "structure_from_learned_potential": {"lattice_angstrom": [[10.97, 0.0, 0.0], [-5.485, 9.5, 0.0], [0.0, 0.0, 23.627]], "sites_fractional": [["W", 0.1878, 0.6602, 0.0509], ["S", 0.853, 0.3258, 0.9852], ["S", 0.8528, 0.3264, 0.1171], ["W", 0.3527, 0.9935, 0.0509], ["S", 0.0208, 0.6628, 0.9865], ["S", 0.0204, 0.6606, 0.1168], ["W", 0.1868, 0.1609, 0.0508], ["S", 0.8562, 0.829, 0.9832], ["S", 0.8537, 0.8261, 0.1147], ["W", 0.351, 0.4908, 0.0484], ["S", 0.0203, 0.1606, 0.9845], ["S", 0.0193, 0.1598, 0.1173], ["W", 0.5197, 0.8289, 0.0484], ["S", 0.1848, 0.4932, 0.9837], ["S", 0.1881, 0.4936, 0.1164], ["W", 0.52, 0.3277, 0.0497], ["S", 0.1873, 0.9947, 0.9846], ["S", 0.187, 0.9949, 0.1178], ["W", 0.6898, 0.66, 0.0482], ["S", 0.3524, 0.3251, 0.9831], ["S", 0.3543, 0.329, 0.1161], ["W", 0.8543, 0.9941, 0.0502], ["S", 0.5208, 0.6603, 0.9822], ["S", 0.5205, 0.66, 0.1106], ["W", 0.6858, 0.1598, 0.0506], ["S", 0.3514, 0.8271, 0.9838], ["S", 0.3551, 0.8267, 0.1165], ["W", 0.8524, 0.4931, 0.051], ["S", 0.5197, 0.1594, 0.9842], ["S", 0.5197, 0.1613, 0.1162], ["W", 0.0215, 0.8293, 0.0509], ["S", 0.6887, 0.4927, 0.9829], ["S", 0.6862, 0.4945, 0.1158], ["W", 0.0204, 0.3264, 0.0509], ["S", 0.6881, 0.9947, 0.9842], ["S", 0.6856, 0.9927, 0.1156], ["O", 0.5573, 0.1922, 0.2566], ["Tm", 0.1583, 0.2714, 0.7841], ["Tm", 0.4829, 0.02, 0.5611], ["Y", 0.4387, 0.6578, 0.3544], ["O", 0.6301, 0.4518, 0.4682], ["O", 0.8124, 0.8252, 0.4976], ["O", 0.346, 0.3494, 0.5935], ["Y", 0.2134, 0.6782, 0.8364], ["O", 0.5443, 0.8367, 0.2877], ["O", 0.5434, 0.6434, 0.7375], ["O", 0.8644, 0.5297, 0.2497], ["Tm", 0.3071, 0.2032, 0.6726], ["O", 0.2167, 0.349, 0.6947], ["Tm", 0.8396, 0.4566, 0.5889], ["O", 0.6802, 0.4085, 0.3427], ["O", 0.2023, 0.794, 0.4497], ["O", 0.2208, 0.8319, 0.3159], ["Tm", 0.1532, 0.9865, 0.3094], ["Tm", 0.8671, 0.0039, 0.8128], ["O", 0.5911, 0.5267, 0.2524], ["O", 0.6714, 0.7135, 0.3527], ["O", 0.1763, 0.5918, 0.6672], ["O", 0.8158, 0.2544, 0.4555], ["Tm", 0.8324, 0.635, 0.81], ["O", 0.0715, 0.0822, 0.6387], ["Tm", 0.0851, 0.7544, 0.5288], ["O", 0.4365, 0.7582, 0.8571], ["O", 0.0139, 0.9834, 0.7601], ["Tm", 0.9225, 0.2335, 0.3792], ["O", 0.2903, 0.8033, 0.559], ["O", 0.6823, 0.509, 0.5868], ["O", 0.0219, 0.7171, 0.6205], ["Y", 0.9093, 0.3179, 0.8273], ["O", 0.1148, 0.4891, 0.7799], ["O", 0.021, 0.1975, 0.8539], ["O", 0.6058, 0.5038, 0.8273], ["O", 0.2097, 0.9552, 0.6934], ["Y", 0.9841, 0.5505, 0.7192], ["O", 0.0655, 0.733, 0.7896], ["Tm", 0.555, 0.3196, 0.7792], ["O", 0.9334, 0.8616, 0.2941], ["Y", 0.4645, 0.9754, 0.3197], ["O", 0.4928, 0.099, 0.4775], ["O", 0.2391, 0.5828, 0.4004], ["Y", 0.5174, 0.6808, 0.2253], ["O", 0.9642, 0.1135, 0.5301], ["O", 0.8892, 0.6504, 0.3972], ["O", 0.326, 0.5487, 0.268], ["O", 0.3858, 0.1094, 0.3575], ["Tm", 0.8001, 0.6422, 0.313], ["O", 0.4832, 0.6254, 0.4471], ["O", 0.3561, 0.7878, 0.7475], ["O", 0.3133, 0.1986, 0.772], ["Tm", 0.9733, 0.007, 0.4532], ["Tm", 0.5181, 0.9548, 0.8102], ["O", 0.0821, 0.2633, 0.4355], ["O", 0.7395, 0.8557, 0.2229], ["O", 0.2386, 0.5046, 0.5131], ["Tm", 0.6909, 0.6612, 0.443], ["O", 0.1132, 0.0148, 0.391], ["O", 0.558, 0.132, 0.7602], ["Tm", 0.9722, 0.8612, 0.6744], ["O", 0.9331, 0.1993, 0.7524], ["Tm", 0.3554, 0.7247, 0.4757], ["Tm", 0.9738, 0.2153, 0.6633], ["O", 0.0352, 0.3553, 0.5932], ["Tm", 0.1916, 0.9654, 0.7802], ["O", 0.263, 0.1944, 0.2685], ["Tm", 0.7754, 0.9371, 0.5647], ["O", 0.6641, 0.9066, 0.7737], ["Tm", 0.3032, 0.4062, 0.4443], ["O", 0.3143, 0.9374, 0.8501], ["O", 0.3542, 0.1158, 0.5916], ["O", 0.4684, 0.8638, 0.3985], ["O", 0.0093, 0.5209, 0.8784], ["O", 0.8143, 0.0073, 0.4006], ["O", 0.3536, 0.4008, 0.356], ["O", 0.7628, 0.0627, 0.641], ["O", 0.9495, 0.5215, 0.5078], ["Tm", 0.6397, 0.0409, 0.4405], ["Y", 0.6269, 0.5753, 0.6641], ["Tm", 0.2898, 0.0393, 0.4415], ["O", 0.7943, 0.7944, 0.8435], ["Tm", 0.2603, 0.4896, 0.6031], ["Tm", 0.7862, 0.9362, 0.3109], ["Y", 0.6026, 0.8539, 0.6853], ["O", 0.1159, 0.9569, 0.5082], ["O", 0.7647, 0.8114, 0.6393], ["Tm", 0.1958, 0.3337, 0.2883], ["O", 0.8323, 0.6526, 0.7182], ["Tm", 0.1776, 0.1406, 0.5571], ["O", 0.6925, 0.1356, 0.3458], ["Tm", 0.5137, 0.3253, 0.5432], ["Tm", 0.2679, 0.8131, 0.6551], ["O", 0.4487, 0.65, 0.6416], ["Tm", 0.4615, 0.3022, 0.3155], ["Tm", 0.7774, 0.3252, 0.2926], ["O", 0.9411, 0.4345, 0.3575], ["O", 0.6516, 0.2457, 0.5794], ["O", 0.3367, 0.4707, 0.8138], ["O", 0.3204, 0.239, 0.4829], ["Tm", 0.1086, 0.6671, 0.3762], ["Tm", 0.5729, 0.6866, 0.8248], ["O", 0.4884, 0.9612, 0.6489], ["O", 0.72, 0.1042, 0.8577], ["O", 0.8009, 0.4225, 0.7862], ["Tm", 0.7908, 0.4319, 0.4279], ["O", 0.9716, 0.1924, 0.2975], ["Y", 0.6448, 0.1867, 0.6733], ["O", 0.8555, 0.3698, 0.668], ["O", 0.5943, 0.9214, 0.5194], ["O", 0.5374, 0.3386, 0.6911], ["Tm", 0.0083, 0.3417, 0.5065], ["Tm", 0.3191, 0.5726, 0.727], ["H", 0.6299, 0.5008, 0.2209], ["H", 0.5344, 0.1847, 0.2167], ["H", 0.9249, 0.5707, 0.2175], ["H", 0.8214, 0.8576, 0.2075], ["H", 0.9828, 0.5239, 0.9168], ["H", 0.3178, 0.9673, 0.8887], ["H", 0.7196, 0.088, 0.8979], ["H", 0.4093, 0.4455, 0.8207]]}, "structure_after_r2scan": {"lattice_angstrom": [[10.97, 0.0, 0.0], [-5.485, 9.5, 0.0], [0.0, 0.0, 23.627]], "sites_fractional": [["W", 0.2673, 0.6841, 0.0488], ["S", 0.9315, 0.3464, 0.9834], ["S", 0.9329, 0.3505, 0.1158], ["W", 0.4328, 0.0164, 0.0506], ["S", 0.1018, 0.687, 0.983], ["S", 0.0992, 0.6824, 0.1157], ["W", 0.2659, 0.1843, 0.0496], ["S", 0.9362, 0.8522, 0.9817], ["S", 0.9314, 0.8489, 0.1152], ["W", 0.4313, 0.5152, 0.0464], ["S", 0.0999, 0.1834, 0.9823], ["S", 0.0991, 0.1834, 0.1162], ["W", 0.5992, 0.8509, 0.0481], ["S", 0.263, 0.5163, 0.9813], ["S", 0.2681, 0.5171, 0.1147], ["W", 0.5992, 0.351, 0.0479], ["S", 0.2668, 0.0172, 0.9842], ["S", 0.2658, 0.0179, 0.1168], ["W", 0.7681, 0.6842, 0.0468], ["S", 0.431, 0.3476, 0.9811], ["S", 0.4336, 0.3522, 0.1147], ["W", 0.9337, 0.017, 0.049], ["S", 0.5994, 0.6845, 0.9803], ["S", 0.5993, 0.6808, 0.1112], ["W", 0.7661, 0.1829, 0.0496], ["S", 0.4327, 0.8524, 0.9828], ["S", 0.4334, 0.848, 0.1166], ["W", 0.9332, 0.5163, 0.0484], ["S", 0.598, 0.1817, 0.9831], ["S", 0.6003, 0.1861, 0.1154], ["W", 0.0997, 0.8509, 0.0501], ["S", 0.7672, 0.5166, 0.9808], ["S", 0.766, 0.5178, 0.1137], ["W", 0.099, 0.3489, 0.049], ["S", 0.7675, 0.0169, 0.9827], ["S", 0.766, 0.0164, 0.1153], ["O", 0.5332, 0.1871, 0.2551], ["Tm", 0.1375, 0.2772, 0.788], ["Tm", 0.4625, 0.0137, 0.5615], ["Y", 0.4156, 0.6527, 0.3526], ["O", 0.6045, 0.449, 0.4681], ["O", 0.7939, 0.8238, 0.498], ["O", 0.3249, 0.3439, 0.5954], ["Y", 0.1906, 0.665, 0.8384], ["O", 0.5249, 0.8322, 0.2833], ["O", 0.5261, 0.6403, 0.7385], ["O", 0.8381, 0.524, 0.2475], ["Tm", 0.2801, 0.1962, 0.6746], ["O", 0.1917, 0.344, 0.6956], ["Tm", 0.8238, 0.4469, 0.592], ["O", 0.6574, 0.4023, 0.3422], ["O", 0.1802, 0.7885, 0.448], ["O", 0.1973, 0.8246, 0.3133], ["Tm", 0.1317, 0.9821, 0.3084], ["Tm", 0.8426, 0.9934, 0.814], ["O", 0.5653, 0.5172, 0.251], ["O", 0.6477, 0.7102, 0.3512], ["O", 0.1531, 0.5884, 0.6697], ["O", 0.7938, 0.2463, 0.4534], ["Tm", 0.8067, 0.646, 0.804], ["O", 0.0463, 0.0768, 0.6405], ["Tm", 0.0572, 0.7467, 0.5258], ["O", 0.4135, 0.7559, 0.8674], ["O", 0.9603, 0.926, 0.7626], ["Tm", 0.9023, 0.2287, 0.3778], ["O", 0.2661, 0.796, 0.557], ["O", 0.6631, 0.4991, 0.5883], ["O", 0.0023, 0.7125, 0.6181], ["Y", 0.8762, 0.3066, 0.8246], ["O", 0.0893, 0.4728, 0.781], ["O", 0.9969, 0.1855, 0.857], ["O", 0.5803, 0.5012, 0.8287], ["O", 0.1791, 0.9417, 0.6949], ["Y", 0.9618, 0.544, 0.7224], ["O", 0.0358, 0.7151, 0.7964], ["Tm", 0.529, 0.3147, 0.7822], ["O", 0.9101, 0.8557, 0.2931], ["Y", 0.4413, 0.9693, 0.3175], ["O", 0.4743, 0.0958, 0.4779], ["O", 0.2151, 0.5754, 0.3982], ["Y", 0.4961, 0.6758, 0.2219], ["O", 0.9453, 0.1131, 0.5309], ["O", 0.8638, 0.6436, 0.3974], ["O", 0.3064, 0.5445, 0.2649], ["O", 0.363, 0.1023, 0.3553], ["Tm", 0.7748, 0.6359, 0.3138], ["O", 0.4596, 0.6215, 0.4451], ["O", 0.3292, 0.7746, 0.7576], ["O", 0.2778, 0.1858, 0.7735], ["Tm", 0.9552, 0.0072, 0.4523], ["Tm", 0.4917, 0.9496, 0.8144], ["O", 0.0619, 0.2565, 0.4343], ["O", 0.7232, 0.8352, 0.2188], ["O", 0.2165, 0.4955, 0.5124], ["Tm", 0.6693, 0.6605, 0.4429], ["O", 0.0944, 0.0115, 0.3901], ["O", 0.5455, 0.1325, 0.7651], ["Tm", 0.9443, 0.8503, 0.6718], ["O", 0.9126, 0.1851, 0.7545], ["Tm", 0.3313, 0.7168, 0.4749], ["Tm", 0.9484, 0.2135, 0.6644], ["O", 0.0054, 0.3594, 0.5939], ["Tm", 0.1588, 0.9486, 0.7813], ["O", 0.2411, 0.1913, 0.2666], ["Tm", 0.7542, 0.935, 0.5647], ["O", 0.636, 0.8979, 0.7775], ["Tm", 0.2848, 0.3989, 0.444], ["O", 0.2858, 0.9276, 0.852], ["O", 0.3318, 0.107, 0.594], ["O", 0.445, 0.8578, 0.3954], ["O", 0.9968, 0.4941, 0.8854], ["O", 0.7924, 1.0, 0.3987], ["O", 0.3323, 0.397, 0.3544], ["O", 0.7387, 0.0561, 0.6419], ["O", 0.9217, 0.5113, 0.5069], ["Tm", 0.617, 0.0332, 0.439], ["Y", 0.5986, 0.5657, 0.6625], ["Tm", 0.2707, 0.0337, 0.441], ["O", 0.7623, 0.7892, 0.8522], ["Tm", 0.2363, 0.4834, 0.6035], ["Tm", 0.7608, 0.9316, 0.3093], ["Y", 0.5826, 0.849, 0.6868], ["O", 0.095, 0.9526, 0.5068], ["O", 0.7364, 0.8027, 0.6385], ["Tm", 0.1732, 0.3296, 0.2882], ["O", 0.808, 0.6381, 0.7129], ["Tm", 0.157, 0.1324, 0.5581], ["O", 0.6697, 0.1265, 0.3432], ["Tm", 0.4942, 0.3197, 0.5443], ["Tm", 0.2369, 0.805, 0.6504], ["O", 0.4229, 0.6444, 0.6434], ["Tm", 0.4401, 0.2979, 0.3144], ["Tm", 0.7545, 0.3187, 0.2925], ["O", 0.917, 0.4285, 0.3563], ["O", 0.6314, 0.2386, 0.5812], ["O", 0.3196, 0.4748, 0.8161], ["O", 0.2988, 0.231, 0.4842], ["Tm", 0.0851, 0.6607, 0.375], ["Tm", 0.5449, 0.6839, 0.8277], ["O", 0.4619, 0.9517, 0.6511], ["O", 0.696, 0.0984, 0.8613], ["O", 0.7795, 0.4272, 0.7922], ["Tm", 0.7662, 0.4255, 0.4296], ["O", 0.9463, 0.1838, 0.2948], ["Y", 0.6147, 0.1779, 0.6751], ["O", 0.8311, 0.3563, 0.6742], ["O", 0.5711, 0.9142, 0.5181], ["O", 0.511, 0.3293, 0.6941], ["Tm", 0.9855, 0.3342, 0.5062], ["Tm", 0.2991, 0.5695, 0.7274], ["H", 0.6187, 0.4985, 0.2232], ["H", 0.5073, 0.1823, 0.2159], ["H", 0.9169, 0.5759, 0.2228], ["H", 0.8121, 0.8372, 0.2163], ["H", 0.9332, 0.5216, 0.9012], ["H", 0.2905, 0.9628, 0.8898], ["H", 0.7137, 0.0805, 0.8995], ["H", 0.3931, 0.449, 0.8219]]}, "definitions": "The barrier for holes is the channel's valence edge less the insulator's, and that for electrons is the insulator's conduction edge less the channel's. By our own rule, the glass's valence edge passes over one filled level for every 20 anions, which in oxides usually puts it 0.2 to 0.7 eV under the highest, and with nitrogen can put it further. Its conduction edge passes over up to as many empty levels that are spread over fewer than ten atoms.", "run_times": ["r²SCAN and HSE06 on the channel in our DFT code, 2 runs (3 to 12 atoms): 22 to 28 s each on 16 vCPUs (AMD EPYC, Intel Xeon).", "melt, quench and vibrations of the glass with PET-MAD, 6 runs (100 atoms): 1,908 to 2,593 s each on 4 vCPUs (AMD EPYC).", "r²SCAN relaxation of the glass in our DFT code, 6 runs (100 atoms): 196 to 420 s each on 16 vCPUs (AMD EPYC).", "levels of the glass in our DFT code, once with HSE06 and twice with dielectric-dependent PBE0, 6 runs (100 atoms): 284 to 430 s each on 16 vCPUs (AMD EPYC, Intel Xeon).", "melt and quench of the film with PET-MAD, 16 runs (122 atoms): 1,305 to 2,441 s each on 4 vCPUs (AMD EPYC).", "relaxation of the sheet on the film with PET-MAD and D3, 16 runs (158 atoms): 362 to 677 s each on 4 vCPUs (AMD EPYC, Intel Xeon).", "r²SCAN+rVV10 relaxation of the stack in our DFT code, 16 runs (158 atoms): 66 to 183 s each on 16 vCPUs (AMD EPYC, Intel Xeon)."]}